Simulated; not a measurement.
{"material": "amorphous Al₅₁Si₃₇P₁₂ oxide", "nominal_atomic_percent": {"Al": 18.18, "O": 64.35, "P": 4.28, "Si": 13.19}, "how_its_cells_were_made": "The learned potential PET-MAD-S 1.6 cooled 6 melts of about 98 atoms (starting temperature 3700 to 4500 K) at 82 to 99 K/ps, with its pressure corrected to DFT's, to 45% of their starting temperature, and then to 300 K in a few ps. VASP, in r²SCAN+rVV10 without spin, then relaxed each glass's atoms and volume at 0 K. Springs kept the hot anions from pairing. So fast a quench leaves more disorder than a real glass has, and the composition may really crystallise or unmix.", "cell": "Number 1 of 6. One cell's values scatter about the glass's.", "atoms_in_the_cell": {"Al": 18, "O": 63, "P": 4, "Si": 13}, "structure": {"method": "A learned potential's quench, last relaxed in r²SCAN+rVV10 by our DFT code.", "cubic_cell_side_angstrom": 10.836, "positions_angstrom": {"Al": [[3.69, 1.4, 8.75], [9.22, 9.78, 9.53], [1.37, 1.95, 10.61], [0.2, 9.97, 6.62], [3.48, 10.05, 10.48], [1.17, 5.54, 6.44], [6.14, 10.48, 10.29], [7.29, 8.21, 8.41], [2.84, 8.54, 6.28], [5.77, 8.19, 1.56], [2.86, 4.43, 9.17], [2.69, 3.28, 4.71], [4.91, 5.35, 5.03], [4.91, 3.75, 7.16], [7.35, 3.47, 3.93], [7.39, 0.6, 3.98], [1.2, 4.61, 3.12], [8.62, 0.74, 0.81]], "O": [[3.81, 7.84, 7.5], [5.15, 9.29, 0.27], [4.13, 3.71, 5.53], [8.87, 3.87, 3.29], [10.51, 6.24, 7.05], [7.72, 2.13, 5.14], [0.17, 9.64, 9.6], [6.36, 4.75, 4.42], [1.94, 8.55, 3.6], [10.68, 9.29, 5.1], [8.93, 4.81, 0.82], [0.27, 3.9, 1.94], [0.07, 2.47, 9.59], [1.95, 7.03, 5.62], [0.87, 10.75, 3.02], [3.34, 1.08, 7.07], [7.2, 0.5, 7.11], [3.87, 6.39, 4.12], [0.56, 7.16, 9.37], [2.06, 1.72, 5.06], [6.45, 3.01, 7.27], [4.02, 3.13, 8.57], [2.42, 0.8, 9.79], [6.04, 7.17, 8.69], [3.9, 5.8, 9.29], [4.18, 4.51, 0.9], [6.49, 3.74, 1.39], [8.34, 10.41, 5.1], [0.75, 0.82, 7.02], [5.83, 10.65, 4.23], [1.48, 6.25, 2.92], [9.17, 5.46, 9.18], [1.2, 8.77, 7.57], [6.77, 0.99, 0.55], [2.04, 1.7, 1.5], [5.68, 6.49, 1.38], [9.34, 2.2, 1.26], [4.48, 2.03, 1.32], [6.65, 5.12, 10.22], [9.02, 0.75, 9.77], [2.65, 10.04, 1.14], [1.34, 4.44, 4.94], [2.36, 3.45, 10.7], [9.11, 9.83, 0.54], [9.07, 2.27, 7.5], [7.29, 8.85, 6.77], [4.78, 8.84, 2.84], [9.04, 7.94, 8.75], [2.1, 10.16, 5.83], [2.78, 3.63, 2.92], [10.1, 8.67, 2.7], [2.53, 8.73, 9.7], [8.37, 10.83, 2.57], [3.52, 0.12, 3.43], [8.25, 3.14, 9.73], [1.91, 4.71, 7.75], [4.75, 0.21, 9.42], [6.66, 1.98, 3.02], [7.44, 8.43, 2.0], [5.0, 5.54, 6.89], [4.16, 9.11, 5.18], [9.38, 10.12, 7.39], [7.38, 9.64, 9.41]], "P": [[8.04, 10.14, 6.55], [4.57, 9.86, 3.93], [2.09, 0.8, 6.26], [1.15, 8.59, 9.13]], "Si": [[10.03, 6.64, 8.52], [8.22, 4.67, 10.22], [6.07, 2.19, 1.52], [3.26, 3.19, 1.32], [2.29, 0.22, 2.28], [0.46, 9.28, 3.63], [9.52, 3.69, 1.84], [4.64, 6.64, 8.14], [5.7, 5.06, 0.73], [9.41, 2.19, 9.11], [8.75, 9.29, 2.06], [7.63, 2.09, 6.78], [2.39, 7.02, 3.98]]}}, "density": {"method": "The volume that VASP's r²SCAN+rVV10 gave after the learned potential's quench.", "known_error": "It was 4% from the measured density (root mean square) in 45 oxide glasses and dense films.", "g_per_cm3": 2.59}, "thermal_conductivity": {"method": "Calculated by the harmonic theory of Allen and Feldman, in r²SCAN+rVV10 without spin, by our plane-wave PAW DFT code. That relaxed the cell's atoms again at its volume, to 0.003 eV/Å, and found its force constants by perturbation theory, at 500 eV and Γ. They were interpolated to 4×4×4 wavevectors, with the long-ranged forces of the Born charges. A mode's diffusivity sums its couplings to the others by the heat flux, and we gave that sum's delta function a Gaussian's standard deviation of 1.6 meV, which is four spacings of the lower half of the modes. The modes have Bose–Einstein statistics, and the structure is frozen at every temperature. Anharmonicity, the long free paths of sound waves, any electrons' heat and a film's interfaces are left out.", "known_error": "It usually reads low, and it failed its check on films. For about 55 bulk oxide glasses at room temperature, it gave a median 0.8 of the measured value, and 0.65 to 1.1 for eight in ten. About a quarter of those were measured as diffusivities, which we multiplied by our own heat capacities. For 19 oxide and nitride films the median was 0.8 too, but that range was 0.5 to 1.6, and it predicted the changes between one laboratory's films no better than assuming none. In–Zn and In–Ga–Zn oxides read 0.45 to 0.75, and no oxide of Hf or Zr could be checked. Other temperatures are nearly unchecked, and the cold values can be much lower still, as Si₃N₄'s was at 100 K.", "at_300_k_w_per_m_k": 0.968, "along_x_y_and_z_at_300_k_w_per_m_k": [1.0, 0.985, 0.92], "by_temperature_w_per_m_k": {"100 K": 0.434, "150 K": 0.635, "200 K": 0.781, "250 K": 0.888, "300 K": 0.968, "400 K": 1.08, "500 K": 1.14, "600 K": 1.18}}, "dielectric_response": {"method": "Perturbation theory in r²SCAN+rVV10 by our DFT code, on a shifted 2×2×2 mesh, with the ions' part from the harmonic modes at Γ. One soft mode can dominate that part in a cell.", "known_error": "These weren't themselves checked against measurements. In 356 oxide cells both constants were a median 2% above those of a method in VASP, whose static constant erred by about 25% against measured oxides. That one was 1.6 to 1.8 times too high for five of nine films with much La or Zr, and only 0.4 to 0.6 of the four highest measured constants, those of Nb₂O₅, SrTa₂O₆, LaLuO₃ and a bismuth borate.", "electronic_dielectric_constant": 2.39, "static_dielectric_constant": 5.16, "mean_born_charges_e": {"Al": 2.72, "O": -1.66, "P": 3.43, "Si": 3.22}}, "run_times": ["r²SCAN+rVV10 relaxation, perturbation theory with a field and Allen–Feldman sums in our DFT code (98 atoms): 361 s on 16 vCPUs (AMD EPYC)."]}